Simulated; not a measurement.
{"step": "cyclo[CCCH2CHCHCHCHCH]* → cyclo[CCCH2CHCCHCHCH]* + H*", "face": "Rh(100)", "about": "Part of a network of reactions for the thermal atomic layer deposition of Rh on itself. The slab was cut from the crystal at rev-vdW-DF2's lattice (a = 3.811 Å), and is 7.6 Å thick, with its lowest 60% of atoms held. In rev-vdW-DF2 its surface energy is 14% above that of the lowest face that was tried, (111). In rev-vdW-DF2's tests of this slab with Cl, CO and an adatom, a finer k-mesh than the energies' moved an energy of adsorption by up to 0.01 eV (0.6%), a wider cell (where the site was the same) by 0.007 eV (0.4%), and more held layers by 0.02 eV (1.1%), where the percentages are of those energies' mean size.", "method": "Plane-wave PAW DFT in our DFT code. rev-vdW-DF2 made the structures and vibrations, from starts that learned potentials proposed, and r²SCAN+rVV10, optB88-vdW and RPBE are single points on those structures. optB88-vdW is close kin to rev-vdW-DF2, so their agreement shows little, and RPBE has no dispersion, so it binds large fragments too weakly. A star marks what is adsorbed. Each fragment is alone in its cell on a clean face, where a film that grows is crowded and rough. Energies are electronic, with no zero-point energy unless they say so. The slab is Rh80, with its lowest 48 atoms held, in a cell of 1.16 nm² by 25 Å, with a dipole correction. Its k-mesh is 2×2 shifted for structures and 3×3 for energies, which are extrapolated from a Gaussian smearing of 0.2 eV. Each energy had a search for lower electronic states. rev-vdW-DF2's also tested for a magnet, and the other methods have spin only where it found one. Wavenumbers are with the slab held still, so by the reduced mass the stretch of a bond to one of its atoms is too low, by up to about half where that atom is much the lighter. Reactants and products are each at their lowest found, and apart, from runs that aren't among those timed here. Atoms count as bonded within 1.22 times the sum of their covalent radii plus 0.1 Å, and hollows of different stacking aren't told apart.", "search": "The learned potential PET-MAD began 18 scans and 40 guesses with the bonds half made, and refined the lowest, which it also tried at 24 other places. Another learned potential climbed from 32 copies of the lowest tops. DFT tried 2 of the lowest paths, and a lower one may exist. Moves between sites and conformers are taken to be faster than the step. One calculator jumped between all these structures, which is the likely cause of any warning on its trajectory's energy.", "known_errors": ["Against 15 barriers of small molecules on Ru, Rh, Ir and NiAl, derived from measurements (three are those of functionals that match molecular beams, one of them RPBE), the mean absolute error was 0.41 eV (46% of the mean size) in rev-vdW-DF2, 0.50 (55%) in r²SCAN+rVV10, 0.35 (39%) in optB88-vdW and 0.16 (18%) in RPBE. On average rev-vdW-DF2 put the 7 from the gas 0.56 eV (77%) too low, the 5 splittings on the surface 0.29 eV (31%) too low and the 3 recombinations 0.28 eV (22%) too high. In rev-vdW-DF2, 29 differences between them of over 0.2 eV (0.87 on average) were 58% off, and 86% had the right sign. So rev-vdW-DF2 missed our pass mark (0.2 eV and 25%, with differences under 50% off and 85% right in sign). RPBE met it. Trends between faces are barely tested. No measured case had a halogen, a precursor or a large ligand, or was on Mo or a silicide.", "A random 162 steps were searched again on PET-MAD alone, about three times as hard and from another seed. In rev-vdW-DF2 its top was over 0.1 eV lower (about 14% of a typical barrier) in 24, and that much higher in 11. Only 10 of the lower ones were converged saddles that lead to the products, and those were at most 0.5 eV lower.", "As a test of the program alone, VASP made r²SCAN+rVV10 single points on the same structures for 1099 steps of smaller fragments without spin. Its barriers differed from our DFT code's by a mean 0.004 eV (0.6% of their mean size), and by at most 0.03."], "outcome": "The top is a saddle that was converged on DFT's forces, with a negative curvature along its mode. DFT relaxations from its two sides gave the structures before and after it. Those could stop at 0.05 eV/Å, so either may be a shelf and no true minimum.", "top_above_the_reactants_eV": {"rev-vdW-DF2": 0.52, "r²SCAN+rVV10": 0.5, "optB88-vdW": 0.61, "RPBE": 0.61, "range": "0.11 eV, 20% of their mean size (0.11 eV without RPBE)"}, "reaction_energy_eV": {"rev-vdW-DF2": 0.03, "r²SCAN+rVV10": -0.04, "optB88-vdW": 0.11, "RPBE": 0.11, "range": "0.15 eV, of values near zero (0.15 eV without RPBE)", "signs": "differ"}, "rates": {"about": "By transition-state theory, at kT/h over the highest in free energy of the top and the two sides, with no tunnelling, diffusion or count of equivalent paths. Where two fragments meet, a constant is per site, and is to be multiplied by both coverages. The adsorbate's atoms vibrate harmonically on a rigid slab, with imaginary modes and those under 50 cm⁻¹ raised to that, which understates the entropy of what is loosely bound.", "°C": [200, 300, 400], "forward": {"rev-vdW-DF2_zero_point_change_to_the_top_eV": -0.15, "rev-vdW-DF2_prefactor_over_the_top_at_300_°C_per_s": "5.7e+12", "log10_rate_constant_per_s": {"rev-vdW-DF2": [8.8, 9.5, 10.1], "r²SCAN+rVV10": [9.0, 9.7, 10.2], "optB88-vdW": [7.8, 8.7, 9.4], "RPBE": [7.9, 8.8, 9.4], "range": [1.2, 1.0, 0.8], "range_without_RPBE": [1.2, 1.0, 0.8]}}, "backward": {"rev-vdW-DF2_zero_point_change_to_the_top_eV": 0.0, "rev-vdW-DF2_prefactor_over_the_top_at_300_°C_per_s": "6.0e+12", "log10_rate_constant_per_s": {"rev-vdW-DF2": [7.4, 8.4, 9.1], "r²SCAN+rVV10": [6.9, 8.0, 8.7], "optB88-vdW": [7.3, 8.3, 9.0], "RPBE": [7.5, 8.4, 9.1], "range": [0.6, 0.4, 0.4], "range_without_RPBE": [0.5, 0.4, 0.4]}}}, "in_rev-vdW-DF2": {"apart": {"cyclo[CCCH2CHCHCHCHCH]*": "C to 2 Rh (×2); C to 1 Rh (×5)", "cyclo[CCCH2CHCCHCHCH]*": "C to 2 Rh (×3); C to 1 Rh (×4)", "H*": "H to 2 Rh"}, "along_the_path": {"before": {"eV_against_the_top_on_the_structures_mesh": -0.51, "parting_C8–H9_Å": 1.1, "bonded": "C to 2 Rh (×2); C to 1 Rh (×5)"}, "top": {"eV_against_the_top_on_the_structures_mesh": 0.0, "parting_C8–H9_Å": 1.62, "bonded": "C to 2 Rh (×3); C to 1 Rh (×4); H to 1 Rh"}, "after": {"eV_against_the_top_on_the_structures_mesh": -0.47, "parting_C8–H9_Å": 2.61, "bonded": "C to 2 Rh (×3); C to 1 Rh (×4); H to 2 Rh"}}, "at_the_top": {"bonds_to_the_slab_Å": {"C1–Rh(s)": [2.04, 2.12], "C2–Rh(s)": [2.04, 2.11], "C6–Rh(s)": [2.14], "C8–Rh(s)": [2.05, 2.15], "H9–Rh(s)": [1.62], "C10–Rh(s)": [2.27], "C12–Rh(s)": [2.36], "C14–Rh(s)": [2.13]}, "own_bonds_Å": {"C1–C2": 1.41, "C2–C3": 1.53, "C3–C6": 1.53, "C6–C8": 1.44, "C8–C10": 1.48, "C10–C12": 1.44, "C1–C14": 1.45, "C12–C14": 1.44}, "bader_charge_e": -0.51, "bader_charges_e": {"C1": -0.2, "C2": -0.18, "C3": 0.06, "C6": -0.07, "C8": -0.18, "C10": -0.07, "C12": -0.07, "C14": -0.07}, "work_function_eV": {"clean": 5.37, "with_it": 4.47}, "d_band_centre_of_the_bonded_atoms_when_clean_eV": -1.69, "largest_move_of_a_slab_atom_Å": 0.19, "wavenumbers_cm-1": "805i 129 169 213 241 256 298 363 377 394 409 478 484 507 584 595 671 715 774 795 807 825 857 893 925 991 997 1046 1122 1190 1208 1233 1306 1325 1358 1367 1399 1404 1839 2908 2973 2979 2999 3029 3043", "structure_Å": "C1 0.00 0.00 1.49; C2 1.41 0.02 1.57; C3 2.15 -0.58 2.76; H4 1.49 -0.69 3.65; H5 3.03 0.01 3.04; C6 2.61 -1.91 2.16; H7 3.65 -2.21 2.28; C8 1.68 -2.89 1.68; H9 2.52 -4.28 1.72; C10 0.28 -3.21 2.03; H11 0.18 -4.15 2.59; C12 -0.81 -2.30 2.26; H13 -1.70 -2.79 2.67; C14 -0.95 -0.87 2.15; H15 -1.90 -0.46 2.49; Rh(s) -0.65 1.34 0.10; Rh(s) -0.79 -1.38 0.09; Rh(s) 2.07 1.28 0.10; Rh(s) 2.05 -1.42 0.16; Rh(s) 2.11 -4.19 0.15; Rh(s) -0.62 -4.06 0.13"}}, "run_times": ["a search for a fragment's poses with the learned potential PET-MAD (95 atoms): 936 s on 16 vCPUs (AMD EPYC).", "a search for a step's saddles with the learned potential PET-MAD (95 atoms): 1,560 s on 16 vCPUs (Intel Xeon).", "rev-vdW-DF2 search for a saddle and its ends in our DFT code, with the learned potential PET-MAD choosing the steps (95 atoms): 752 s on 16 vCPUs (AMD EPYC).", "rev-vdW-DF2 relaxation of a slab in our DFT code (80 atoms): 67 s on 16 vCPUs (Intel Xeon).", "rev-vdW-DF2 single point on a slab in our DFT code, with a search for lower electronic states, 3 runs (80 to 95 atoms): 36 to 799 s each on 16 vCPUs (AMD EPYC, Intel Xeon).", "r²SCAN+rVV10 single point on a slab in our DFT code, with a search for lower electronic states, 2 runs (80 to 95 atoms): 157 to 189 s each on 16 vCPUs (AMD EPYC).", "optB88-vdW single point on a slab in our DFT code, with a search for lower electronic states, 2 runs (80 to 95 atoms): 129 to 139 s each on 16 vCPUs (Intel Xeon).", "RPBE single point on a slab in our DFT code, with a search for lower electronic states, 2 runs (80 to 95 atoms): 60 to 153 s each on 16 vCPUs (AMD EPYC, Intel Xeon).", "searches for saddles and their ends with a learned potential, and not DFT (95 atoms): 9 s on one shared H100.", "rev-vdW-DF2 force constants of an adsorbate by finite differences in our DFT code, 3 runs (95 atoms): 555 to 898 s each on 16 vCPUs (AMD EPYC, Intel Xeon)."]}